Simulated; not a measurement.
{"material": "amorphous HfO₂", "defect": "interstitial Li", "method": "These results are calculated by density functional theory, in the hybrid HSE06 unless a key names another functional. The film is modelled by 6 periodic cells, with no surface, which were chosen from 12 for a low energy and a wide gap. First the learned potential PET-MAD-S 1.6 quenched them from the melt at about 70 K/ps, with springs to keep hot anions from pairing. r²SCAN then aged each by keeping whichever of over 100 local disturbances lowered it, and r²SCAN+rVV10 relaxed it to zero stress. Plain r²SCAN then relaxed its atoms once more. Each site is a random hollow of a cell. The film only relaxes about the defect, and isn't melted or annealed with it, so an impurity that was there during growth may be bonded otherwise. The search can move the defect by a bond or more, and to another place at each charge. Our plane-wave PAW DFT code relaxed each charge at fixed volume and spin, first in r²SCAN (500 eV) from distorted starts and from the neighbouring charges' structures, and then in HSE06 (450 eV) from the best of those, at Γ. Spin–orbit coupling and zero-point motion are left out. Charged cells have Kumagai and Oba's correction, and vertical levels that of Gake et al., both in our own code, with the film's dielectric constants from perturbation theory in r²SCAN, at Γ in one to three of its cells.", "known_error": "In our tests, mostly on vacancies, H and main-group guests in oxides and nitrides, a site's thermodynamic level in HSE06 moved by 0.05 eV in VASP at the same structures (root mean square), by 0.2 in a cell four times as large, and by 0.2 with 60% more starts, which moved a mean of six sites by 0.1. Most hardly moved, and a few by 1 eV or more. Those starts moved HSE06's vertical levels by 0.4 eV, and formation energies in both HSE06 and r²SCAN by 0.2, apart from two sites in Si₃N₄. Where we compared them, HSE06's gaps of such cells lay from about 1.5 eV under measured ones (SiO₂ and AlN) to about 1 over (Nb₂O₅), so whether a level near an edge is in a real film's gap isn't settled.", "check_against_measurements": "In HSE06, eleven vertical levels in amorphous oxides were 0.9 eV from measured absorption, photoemission and detrapping energies (root mean square), which misses our bar of 0.6, though an absorption also has the attraction that these leave out. The error in a change was 1.2 eV, against 2.1 for predicting none. HSE06's thermodynamic levels in two silicate glasses failed against redox potentials in melts: under 80% of pairs were in order, and changes were worse than predicting none. A melt compensates each charge and these cells don't, and the errors follow the defect's charge, by about 1 eV for each unit.", "definitions": "A level is the Fermi level at which two relaxed charges are equal in energy, whatever barrier lies between them. A vertical level keeps the atoms of its first charge, and has no attraction between electron and hole. Each method's edges are its own highest filled and lowest empty levels of the same cell with nothing added. They can be tail states, and they and the film's own traps can lie on the miscoordinated atoms that a fast quench leaves. U is the level at which a charge gains an electron less that at which it loses one. It is given only at sites where every carrier is on or beside the defect, and the spin on the Li changes in both steps with no bond between anions made or broken, so its mean needn't be the difference of the mean levels. A carrier counts as spread if under about half of it lies in a sphere of 15 atoms' volume. So small a cell can't hold a shallow, hydrogen-like state. A state with no unpaired electron is spin-restricted. Each method has its own state of each charge, which is the lowest that it found, except that one with a spread carrier has to be 0.7 eV lower to count, and one with a carrier trapped elsewhere 0.5 eV. Charges that weren't tried can be lower, as the film itself can trap further carriers. A bond is any contact within 0.45 Å of the covalent radii's sum that no third atom bridges at over 80°. Formation energies have the Fermi level at the method's own valence edge, and exchange atoms with bcc Li. They leave out what the glass itself gained, where undoing the defect shows a gain. If the Li held all the change, its formal valence would be the charge. An atom's spin or share is that in its Voronoi cell.", "charges_tried": ["+1", "0"], "site": "3 of 6", "place_angstrom": [9.61, 4.46, 5.81], "the_host_cells_atoms_by_number_of_bonds_in_r2scan": {"Hf": {"5": 1, "6": 13, "7": 21, "8": 1}, "O": {"2": 1, "3": 49, "4": 21, "5": 1}}, "structure_before_relaxing_made_from_the_r2scan_host": {"lattice_angstrom": [[10.938, -0.028, -0.03], [-0.025, 11.198, -0.152], [-0.032, -0.155, 10.97]], "positions_angstrom": {"Hf1": [6.68, 6.66, 3.52], "Hf2": [5.98, 1.16, 1.39], "Hf3": [10.53, 9.28, 6.73], "Hf4": [8.79, 0.35, 9.76], "Hf5": [5.12, 8.15, 1.07], "Hf6": [5.06, 5.29, 9.14], "Hf7": [2.03, 9.23, 1.51], "Hf8": [10.78, 1.2, 7.3], "Hf9": [0.88, 11.02, 4.26], "Hf10": [2.1, 4.07, 8.31], "Hf11": [7.64, 8.37, 9.2], "Hf12": [6.44, 10.15, 6.79], "Hf13": [2.28, 2.23, 1.56], "Hf14": [10.41, 8.07, 0.11], "Hf15": [1.04, 5.84, 5.53], "Hf16": [5.57, 2.1, 8.78], "Hf17": [10.15, 6.3, 8.27], "Hf18": [4.31, 5.18, 5.21], "Hf19": [4.87, 4.41, 1.29], "Hf20": [6.79, 6.37, 6.71], "Hf21": [10.22, 4.42, 2.96], "Hf22": [9.7, 7.99, 3.35], "Hf23": [2.2, 5.89, 10.92], "Hf24": [1.15, -0.02, 10.28], "Hf25": [4.48, 10.11, 9.85], "Hf26": [7.17, 3.62, 3.73], "Hf27": [3.73, 8.35, 4.34], "Hf28": [1.99, 2.65, 5.27], "Hf29": [8.8, 1.16, 4.87], "Hf30": [8.14, 5.59, 0.51], "Hf31": [3.17, 10.43, 6.83], "Hf32": [6.45, 10.24, 3.34], "Hf33": [9.12, 10.87, 1.59], "Hf34": [5.0, 1.33, 5.14], "Hf35": [8.44, 3.49, 8.12], "Hf36": [10.64, 3.07, 10.77], "O37": [4.13, 3.11, 4.81], "O38": [10.12, 0.3, 3.44], "O39": [2.72, 10.81, 8.86], "O40": [5.93, 8.7, 10.24], "O41": [3.45, 8.84, 10.97], "O42": [2.77, 8.72, 6.07], "O43": [6.44, 3.84, 8.11], "O44": [6.55, 6.6, 8.76], "O45": [6.88, 2.2, 5.1], "O46": [9.47, 10.98, 6.2], "O47": [2.85, 4.48, 1.15], "O48": [9.28, 4.02, 1.08], "O49": [10.67, 6.25, 3.95], "O50": [9.57, 6.83, 1.56], "O51": [7.49, 10.39, 8.51], "O52": [5.23, 0.78, 10.31], "O53": [7.72, 0.53, 11.42], "O54": [2.3, 9.81, 3.5], "O55": [0.19, 7.32, 6.65], "O56": [2.79, 6.46, 4.64], "O57": [10.61, 10.83, 8.56], "O58": [3.47, 7.97, 2.3], "O59": [5.57, 10.28, 1.34], "O60": [8.95, 9.64, -0.3], "O61": [5.37, 0.91, 7.2], "O62": [8.14, 7.46, 4.57], "O63": [7.1, 8.33, 7.02], "O64": [10.7, 9.17, 4.68], "O65": [1.09, 4.36, 10.06], "O66": [9.1, 3.02, 3.86], "O67": [0.47, 6.8, 9.77], "O68": [8.19, 9.33, 2.62], "O69": [4.89, 10.07, 5.2], "O70": [5.29, 7.09, 5.11], "O71": [1.27, 7.32, 1.15], "O72": [0.41, 4.92, 7.39], "O73": [1.51, 1.97, 10.61], "O74": [8.54, 5.43, 7.22], "O75": [4.37, 6.29, 0.14], "O76": [7.69, 0.67, 2.88], "O77": [10.01, 2.09, 9.04], "O78": [4.01, 3.38, 8.98], "O79": [9.32, 4.5, 9.63], "O80": [0.77, 4.07, 4.46], "O81": [5.13, 5.16, 3.13], "O82": [9.46, 8.28, 8.15], "O83": [4.26, 2.41, 1.27], "O84": [7.54, 1.86, 9.11], "O85": [6.68, 6.8, 1.4], "O86": [0.9, 9.48, -0.3], "O87": [7.26, 10.9, 5.1], "O88": [6.61, 5.03, 5.09], "O89": [9.15, 2.34, 6.62], "O90": [2.61, 4.49, 6.27], "O91": [5.66, 8.41, 3.12], "O92": [1.95, 1.58, 3.46], "O93": [3.05, 0.81, 5.67], "O94": [2.23, 11.33, 0.97], "O95": [5.2, 0.71, 3.31], "O96": [0.23, 1.56, 5.35], "O97": [3.02, 5.78, 8.99], "O98": [1.09, 10.68, 6.47], "O99": [4.92, 5.58, 7.08], "O100": [10.31, 0.84, 0.31], "O101": [0.56, 3.38, 1.78], "O102": [10.72, 9.29, 1.93], "O103": [6.3, 4.62, -0.23], "O104": [8.11, 5.24, 2.87], "O105": [4.79, 9.66, 7.92], "O106": [6.48, 3.09, 1.97], "O107": [8.74, 6.89, 10.13], "O108": [1.59, 2.31, 7.4], "Li109": [9.61, 4.46, 5.81]}}, "gap_in_hse06_ev": 5.76, "gap_in_r2scan_ev": 4.62, "levels": [{"charges": "+1/0", "above_valence_edge_in_hse06_ev": 5.07, "below_conduction_edge_in_hse06_ev": 0.69, "above_valence_edge_in_r2scan_ev": 4.2, "notes_on_hse06": ["Here a carrier lies mainly on the film's atoms beyond the defect's first neighbours at charge 0, in a trap that the film has anyway or that the defect made."]}], "states_in_hse06": [{"charge": "+1", "unpaired_electrons": 0, "lowest_of_the_charges_tried_at_fermi_levels": "below 5.07 eV", "formation_energy_in_r2scan_ev": -4.1, "correction_included_in_hse06_ev": 0.15, "bonds_of_the_added_Li": "O at 1.84, O at 1.90, O at 1.97, O at 2.20 Å", "unpaired_electrons_tried_in_either_method": [0], "starts": {"HSE06": 1, "r²SCAN": 7}, "largest_force_ev_per_angstrom": 0.013, "relaxed_positions_of_atoms_that_moved_over_0.15_angstrom": {"Li109": [10.16, 3.54, 5.58]}}, {"charge": "0", "unpaired_electrons": 1, "carriers": "some trapped elsewhere in the film", "lowest_of_the_charges_tried_at_fermi_levels": "above 5.07 eV", "formation_energy_in_r2scan_ev": 0.1, "bonds_of_the_added_Li": "O at 1.82, O at 1.83, O at 1.97, O at 2.10 Å", "atoms_with_most_spin": [{"atom": "Hf28", "spin": 0.32, "from_the_added_atom_angstrom": 3.0, "bonds": "O at 2.06, O at 2.15, O at 2.17, O at 2.19, O at 2.20, O at 2.22, O at 2.35 Å"}, {"atom": "Hf18", "spin": 0.13, "from_the_added_atom_angstrom": 5.3, "bonds": "O at 2.05, O at 2.10, O at 2.10, O at 2.11, O at 2.17, O at 2.20, O at 2.35 Å"}], "unpaired_electrons_tried_in_either_method": [1], "starts": {"HSE06": 2, "r²SCAN": 13}, "largest_force_ev_per_angstrom": 0.03, "relaxed_positions_of_atoms_that_moved_over_0.15_angstrom": {"Hf28": [2.11, 2.72, 5.15], "O37": [4.3, 3.06, 5.04], "O80": [0.62, 4.13, 4.55], "Li109": [10.19, 3.46, 5.56]}}]}